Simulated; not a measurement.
{"formula": "RuGe2", "space_group": "C2/m", "property": "orbital make-up of the electronic states", "method": {"name": "r²SCAN, with Löwdin's projections of the states", "program": "our DFT code", "known_error": "In our tests on 61 crystals, our DFT code and VASP agreed within 0.05 eV on a centre and 1 point on a share nine times in ten, but another choice of orbitals often changes a share by 10 to 60% of itself, and typically moves a centre by 0.1 eV, or by 0.3 for an early metal's d and 0.7 for a metal's p."}, "notes": ["Our DFT code projects the states on free atoms' orbitals, made orthogonal by Löwdin's method, and our own script averages over energy, so counts and shares are approximate.", "A shell's centre is the mean energy of the middle 80% of its filled states, over all its element's atoms, and its marks are the means around their 10% and 90% points. Its count includes its share of the bonds, so a formally empty shell has one too.", "Energies are from the Fermi level, and states are counted down to −12 eV, or −17 for Ge 4s and Ge 4p. A shell may have gaps between its marks, so its centre is a mean and needn't be a level. Weight in a distant band can pull a mark far out, and the centre too.", "Densities of states are of both spins, and are converged to about 5%, except beside narrow peaks and in dips. Those at the Fermi level are averaged over about 0.1 eV, so beside a steep edge they take in its tail.", "The rest of the states lies in shells that aren't named, such as most elements' outer s, or in no orbital, as between the atoms. Most metals' empty p shells aren't projected on, so their neighbours' counts and shares take in part of that weight."], "caution": "The crystal's structure or ground state is in some doubt; see the notes after the results.", "structure": {"cell": {"a": 8.999, "b": 3.091, "c": 7.681, "beta": 119.05}, "sites": [["Ru", "4i", 0.1529, 0, 0.2001], ["Ge", "4i", 0.1462, 0, 0.5361], ["Ge", "4i", 0.3974, 0, 0.1064]], "relaxed_in": "r²SCAN", "starting_structure": "a calculated one, made by putting other elements into a structure from the Materials Project or the Crystallography Open Database and relaxing it with the learned potential PET-OMat"}, "values": {"filled_shells": {"Ru 4d": {"electrons_per_atom": 7.4, "centre_eV": -3.16, "lower_mark_eV": -6.2, "upper_mark_eV": -1.5}, "Ge 4s": {"electrons_per_atom": 1.4, "centre_eV": -8.97, "lower_mark_eV": -12.1, "upper_mark_eV": -3.2}, "Ge 4p": {"electrons_per_atom": 2.5, "centre_eV": -4.34, "lower_mark_eV": -9.7, "upper_mark_eV": -1.5}}, "states_at_the_fermi_level_per_eV_per_atom": 0.16, "mean_states_per_eV_per_atom_in_ranges_from_the_fermi_level": {"−1.5 to 0 eV": 0.29, "−0.3 to 0 eV": 0.15, "0 to 0.3 eV": 0.24, "0 to 1.5 eV": 0.41}, "shares_at_the_fermi_level_percent": {"Ru 4d": 59, "Ge 4p": 32, "Ge 4s": 7, "the rest": 2}, "states_at_the_fermi_level_per_eV_per_atom_of_its_element": {"Ru 4d": 0.28, "Ge 4s": 0.017, "Ge 4p": 0.078}}, "ground_state": {"method": "r²SCAN", "program": "our DFT code", "energy_above_hull_meV_per_atom": 46, "magnetic_order": "none"}, "notes_on_the_results": {"notes": ["Within 1.5 eV of the Fermi level the density of states, per eV and atom and averaged over about 0.1 eV, is highest (0.69) at the lower end of that range. Within 1.5 eV of the Fermi level it is lowest (0.15) at −0.05 eV.", "The remaining notes are on the crystal's structure and ground state.", "The ground state's bands, in r²SCAN, touch or overlap only slightly, and that functional can close a real gap."]}, "run_times": {"this_property": ["Our DFT code, r²SCAN single point with density of states (6 atoms, 13×13×13 k-mesh, 23×23×23 k-mesh for the density of states): 55 s on 16 vCPUs (AMD EPYC)."]}}